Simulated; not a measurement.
{"series": "Capture at the levels of Sc_Al–Zr_Al in wurtzite AlN", "what_changes": "the charge", "about": "These values are gathered from the members' own records, and the series may have further members that aren't given here. A pair of members is compared in the methods that have both. The methods disagree on it if two put it in opposite orders, each by more than any stated margin, and it's otherwise too close to tell if one is within that margin. Signs are counted likewise. A percentage is null where the mean size is within the margin. Agreement between methods doesn't show that they're right.", "quantities": [{"quantity": "the level above the valence band, in eV", "methods_and_checks": ["DFT, in supercells of 120 to 224 sites, with the screened hybrid HSE06, r²SCAN with 1/ε∞ of exact exchange (DD-r²SCAN), the middle-range hybrid HISS and plain r²SCAN. Each has its own band edges and its own curves, along the line between the two charges' minima. A small v is a vacancy. HSE06's levels passed their lab check, missing 55 measured ones, mostly in Si, Ge and GaN, by 0.13 eV on average (10% of the gap), while HISS's and r²SCAN's failed it. HSE06's differences within a host missed by 0.14 eV, nearly their own mean size, its only three in oxides were about 0.4 eV too shallow, and no gate oxide or silicon nitride was checked."], "members": [{"member": "(+1/0)", "note": "Its own record has further notes.", "HSE06": 4.28, "DD-r²SCAN": 4.76, "HISS": 4.76, "r²SCAN": 3.7}, {"member": "(0/-1)", "HSE06": 4.79, "DD-r²SCAN": 5.29, "HISS": 5.33, "r²SCAN": 4.18}], "agreement": {"margin": 0.03, "all methods": {"on_each_member's_sign": {"agree": 2, "disagree": 0}, "on_each_pair's_order": {"disagree": 0}}, "DD-r²SCAN against HSE06": {"on_each_member's_sign": {"agree": 2, "disagree": 0}, "on_each_pair's_order": {"disagree": 0}, "mean_difference": 0.49, "mean_absolute_difference_as_percent_of_the_mean_size": 10.8, "mean_absolute_difference_in_changes_between_members_as_percent_of_their_mean_size": 3.9}, "HISS against HSE06": {"on_each_member's_sign": {"agree": 2, "disagree": 0}, "on_each_pair's_order": {"disagree": 0}, "mean_difference": 0.51, "mean_absolute_difference_as_percent_of_the_mean_size": 11.2, "mean_absolute_difference_in_changes_between_members_as_percent_of_their_mean_size": 11.8}, "r²SCAN against HSE06": {"on_each_member's_sign": {"agree": 2, "disagree": 0}, "on_each_pair's_order": {"disagree": 0}, "mean_difference": -0.595, "mean_absolute_difference_as_percent_of_the_mean_size": 13.1, "mean_absolute_difference_in_changes_between_members_as_percent_of_their_mean_size": 5.9}}}, {"quantity": "the mean of the two charges' relaxation energies, in eV", "methods_and_checks": ["DFT, in supercells of 120 to 224 sites, with the screened hybrid HSE06, r²SCAN with 1/ε∞ of exact exchange (DD-r²SCAN), the middle-range hybrid HISS and plain r²SCAN. Each has its own band edges and its own curves, along the line between the two charges' minima. A small v is a vacancy. These missed their lab check: 20 in HSE06, mostly in GaN, were too large by 0.17 eV on average (53% of their mean), as an offset and not a factor, though changes within a host were good to 28%."], "members": [{"member": "(+1/0)", "note": "Its own record has further notes.", "HSE06": 0.86, "DD-r²SCAN": 0.94, "HISS": 0.95, "r²SCAN": 0.85}, {"member": "(0/-1)", "HSE06": 0.75, "DD-r²SCAN": 0.82, "HISS": 0.83, "r²SCAN": 0.74}], "agreement": {"margin": 0.03, "all methods": {"on_each_member's_sign": {"agree": 2, "disagree": 0}, "on_each_pair's_order": {"disagree": 0}}, "DD-r²SCAN against HSE06": {"on_each_member's_sign": {"agree": 2, "disagree": 0}, "on_each_pair's_order": {"disagree": 0}, "mean_difference": 0.075, "mean_absolute_difference_as_percent_of_the_mean_size": 9.3, "mean_absolute_difference_in_changes_between_members_as_percent_of_their_mean_size": 9.1}, "HISS against HSE06": {"on_each_member's_sign": {"agree": 2, "disagree": 0}, "on_each_pair's_order": {"disagree": 0}, "mean_difference": 0.085, "mean_absolute_difference_as_percent_of_the_mean_size": 10.6, "mean_absolute_difference_in_changes_between_members_as_percent_of_their_mean_size": 9.1}, "r²SCAN against HSE06": {"on_each_member's_sign": {"agree": 2, "disagree": 0}, "on_each_pair's_order": {"disagree": 0}, "mean_difference": -0.01, "mean_absolute_difference_as_percent_of_the_mean_size": 1.2, "mean_absolute_difference_in_changes_between_members_as_percent_of_their_mean_size": 0.0}}}, {"quantity": "the classical barrier to capturing an electron, in eV, where the level is in the gap and the curves give one under 2.5", "methods_and_checks": ["DFT, in supercells of 120 to 224 sites, with the screened hybrid HSE06, r²SCAN with 1/ε∞ of exact exchange (DD-r²SCAN), the middle-range hybrid HISS and plain r²SCAN. Each has its own band edges and its own curves, along the line between the two charges' minima. A small v is a vacancy. These missed their lab check: half of 16 in HSE06 were 0.12 to 2.3 eV where the measured activation energy is under 0.09, so a high one doesn't show that the real capture is slow."], "members": [{"member": "(+1/0)", "note": "Its own record has further notes. HSE06's, DD-r²SCAN's, HISS's and r²SCAN's rest on an extended curve.", "r²SCAN": 0.06}, {"member": "(0/-1)", "HSE06": 0.0, "HISS": 0.07, "r²SCAN": 0.0}]}]}